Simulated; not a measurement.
{"formula": "Pd8Sn2Ge", "space_group": "Immm", "property": "relaxed structure and formation energy", "method": {"name": "r²SCAN", "program": "dft", "known_error": "On alloys and other crystals with few anions or none in our tests, it missed measured formation enthalpies by 0.05 eV per atom and volumes by 1.5% on average. Its competing phases and elements may have used any of our builds. Put on one zero, their energies agreed within 0.13 meV per atom in nine of ten, but about one magnetic run in fifty ended in another state."}, "notes": ["A learned potential took the relaxation's first steps, and DFT finished it. No distortion of lower symmetry was looked for, except any that an order of spins or orbitals brings, so the crystal may be unstable against one.", "The values with spin–orbit coupling rest on a further run, with no atom moved. All the others leave it out.", "The hull is built from a list of measured and predicted phases of these elements, in the same method. Most of those were relaxed by a learned potential and then loosely by DFT, which in a few left the potential's cell as it was.", "In our tests the cohesive energies of 22 transition metals missed by 0.4 eV per atom on average, and a compound carries its elements' errors in proportion.", "The states at the Fermi level are averaged over about 0.1 eV.", "A label such as Pd1 counts that element's sites, in the structure's order.", "The formation energy is relative to fcc Pd (ferromagnetic in r²SCAN, unlike the real metal; the moments lower that metal by about 10 meV per Pd atom), grey Sn and diamond Ge.", "Our list of phases has no other structure of this formula, so none was compared.", "r²SCAN puts grey tin, the reference for Sn, about 0.1 eV per atom too far below white tin, the metal (against the real difference in Mehl et al., arXiv:2010.07168). So a metal's formation energy can be about 0.1 eV too high for each Sn atom, as our fit to measured intermetallics also finds, with a wide scatter. That changes its energy above the hull only where elemental Sn is a competing phase."], "structure": {"cell": {"a": 4.53, "b": 5.772, "c": 13.645}, "sites": [["Pd", "4g", 0, 0.2473, 0], ["Pd", "4i", 0, 0, 0.1827], ["Pd", "8l", 0, 0.2434, 0.3601], ["Sn", "4j", 0.5, 0, 0.3208], ["Ge", "2b", 0, 0.5, 0.5]], "relaxed_in": "r²SCAN", "before_relaxation": {"source": "a calculated one from the Alexandria database", "space_group": "C2/m", "cell": {"a": 14.907, "b": 4.558, "c": 5.821, "beta": 112.04}, "sites": [["Pd", "4i", 0.1316, 0, 0.4032], ["Pd", "4i", 0.1454, 0, 0.9012], ["Pd", "4i", 0.3163, 0, 0.7985], ["Pd", "4i", 0.4955, 0, 0.2431], ["Sn", "4i", 0.3201, 0, 0.3194], ["Ge", "2a", 0, 0, 0]]}}, "values": {"formation_energy_eV_per_atom": -0.455, "energy_above_hull_meV_per_atom": 60, "cohesive_energy_eV_per_atom": 4.38, "band_gap_eV": 0.0, "states_at_fermi_level_per_eV_per_atom": 0.38, "unenhanced_sommerfeld_coefficient_mJ_per_K2_per_mol_of_atoms": 0.9, "density_g_per_cm3": 10.81, "volume_Å3_per_atom": 16.22, "magnetic_order": "none", "formation_energy_with_spin_orbit_eV_per_atom": -0.449, "band_gap_with_spin_orbit_eV": 0.0, "states_at_fermi_level_with_spin_orbit_per_eV_per_atom": 0.38, "dimensions_of_bonding": 3, "is_polar": false, "nearest_neighbours_Å": {"Pd–Ge": 2.42, "Pd–Sn": 2.72, "Pd–Pd": 2.77}, "neighbours": {"Pd1": "2 Ge at 2.68 Å, 2 Sn at 2.85 Å and 8 Pd at 2.85 to 2.96 Å", "Pd2": "8 Pd (4 at 2.77, 2 at 2.80 and 2 at 2.87 Å) and 4 Sn (2 at 2.89 and 2 at 2.95 Å)", "Pd3": "1 Ge at 2.42 Å, 3 Sn (2 at 2.72 and 1 at 2.88 Å) and 7 Pd at 2.77 to 2.96 Å", "Sn": "12 Pd at 2.72 to 2.95 Å [anticuboctahedron]", "Ge": "8 Pd (4 at 2.42 and 4 at 2.68 Å) [cube]"}, "lowest_mixture_of_other_formulas": [{"formula": "Pd5SnGe", "space_group": "P4/mmm", "share_of_atoms": 0.636, "formation_energy_eV_per_atom": -0.523, "structure_is_by_analogy": true}, {"formula": "Pd3Sn", "space_group": "Pm-3m", "share_of_atoms": 0.364, "formation_energy_eV_per_atom": -0.5, "structure_is_from": "the Materials Project"}], "energy_above_that_mixture_meV_per_atom": 60}, "notes_on_the_results": {"notes": ["The crystal's relaxation began in space group C2/m with 11 atoms in the primitive cell, and ended within 0.03 Å of the higher symmetry of space group Immm.", "No lower state came from starting with parallel spins."]}, "run_times": {"relaxation_and_ground_state": ["The learned potential PET-MAD, first guess at the structure, which DFT may not use (11 atoms): 12 s on 4 vCPUs (AMD EPYC).", "r²SCAN single point, 2 runs (11 atoms): 19 s (48 k-points, spin-polarised) and 22 s (200 k-points, light settings) on 4 vCPUs (Intel Xeon).", "r²SCAN single point, 2 runs (11 atoms, 200 k-points, spin-polarised, light settings): 12 to 24 s each on 16 vCPUs (Intel Xeon).", "r²SCAN relaxation, 2 runs (11 atoms): 10 s (480 k-points, 3 steps) and 19 s (243 k-points, 9 steps) on 16 vCPUs (AMD EPYC).", "r²SCAN single point with band energies (11 atoms, 243 k-points, bands at 338 k-points): 13 s on 16 vCPUs (AMD EPYC).", "r²SCAN single point with density of states (11 atoms, 135 k-points, 1,080-point k-mesh for the density of states): 9 s on 16 vCPUs (Intel Xeon).", "r²SCAN+SOC single point with density of states (11 atoms, 135 k-points, 1,080-point k-mesh for the density of states): 92 s on 16 vCPUs (Intel Xeon).", "Together these used 51 vCPU-minutes."]}}